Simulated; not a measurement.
{"formula": "Zr2Ni2AlSb", "space_group": "I-42d", "property": "band gap", "method": {"name": "HSE06, without phonons or spin–orbit coupling, but for the values that name the coupling", "program": "dft", "known_error": "In our tests on eight compounds of Cr, Fe, Co or Ni without moments, HSE06's gap was always wider than the measured one, by 0.5 to 2.3 eV, about as much as it lay above plain r²SCAN's."}, "notes": ["The change that spin–orbit coupling makes to the gap is from HSE06 made self-consistent with it.", "Coordinates of k are in the reciprocal axes of the conventional cell."], "structure": {"cell": {"a": 6.022, "c": 12.049}, "sites": [["Zr", "8c", 0, 0, 0.244], ["Ni", "8d", 0.2454, 0.25, 0.125], ["Al", "4a", 0, 0, 0], ["Sb", "4b", 0, 0, 0.5]], "relaxed_in": "r²SCAN", "starting_structure": "a calculated one from the Open Quantum Materials Database"}, "values": {"band_gap_eV": 0.7, "gap_type": "indirect", "valence_top_at": "zone-boundary point k = (0, 0, 1)", "conduction_bottom_at": "Γ", "least_direct_gap_eV": 0.75, "least_direct_gap_at": "zone-boundary point k = (0, 0, 1)", "band_gap_with_spin_orbit_eV": 0.7, "least_direct_gap_with_spin_orbit_eV": 0.75}, "ground_state": {"method": "r²SCAN", "program": "dft", "energy_above_hull_meV_per_atom": 0, "band_gap_eV": 0.68, "band_gap_with_spin_orbit_eV": 0.68, "magnetic_order": "none"}, "run_times": {"this_property": ["HSE06 single point with band energies (12 atoms, 75 k-points, bands at 5 k-points): 64 s on 16 vCPUs (AMD EPYC).", "HSE06 single point (12 atoms, 16 k-points): 12 s on 16 vCPUs (AMD EPYC).", "HSE06+SOC single point (12 atoms, 16 k-points): 94 s on 16 vCPUs (AMD EPYC).", "Together these used 45 vCPU-minutes."]}}